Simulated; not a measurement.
{"formula": "K3Ho2ErSe6", "space_group": "C2/m", "property": "effective masses", "method": {"name": "r²SCAN+rVV10 without spin–orbit coupling or phonons, as the bare bands' conductivity masses, averaged over each edge's carriers at 300 K", "program": "Our DFT code and BoltzTraP2 26.3.1", "known_error": "We have no test with 4f electrons in the core, and in our tests against HSE06 with spin–orbit coupling, r²SCAN's mean masses were 8% off for the electrons of 12 semiconductors and 13% off for the holes of nine, which were mostly too light."}, "notes": ["A carrier's mass is the harmonic mean over directions.", "The distance to the next band is the least at one k-point, among the states within 0.1 eV of the edge.", "Real 4f levels, which are left out, can lie within the gap, and then take the place of a band edge.", "Coordinates of k are in the reciprocal axes of the conventional cell.", "The remaining notes are on the crystal's structure and ground state.", "Ho and Er are calculated as trivalent, with their 4f electrons held in the core, so those moments and levels are left out. Their PAW files are pslibrary's, regenerated with an added f projector that was set by agreement with VASP.", "The gap in r²SCAN+rVV10 is usually too narrow, but the 4f levels that are left out, above all Pr's and Tb's, can really lie inside a wide gap, and make the real one narrower still."], "values": {"electron_mass_mₑ": 0.51, "electron_masses_by_direction_mₑ": {"along a": 0.45, "along b": 0.45, "normal to the ab plane": 0.71}, "electron_density_of_states_mass_mₑ": 1.3, "effective_density_of_conduction_states_at_300_K_per_cm3": 3.9e+19, "conduction_bottom_at": "zone-boundary point k = (0, 1, 0)", "distance_to_the_next_conduction_band_eV": 0.39, "hole_mass_mₑ": 0.68, "hole_masses_by_direction_mₑ": {"along a": 0.49, "along b": 0.49, "normal to the ab plane": 3.0}, "hole_density_of_states_mass_mₑ": 1.3, "effective_density_of_valence_states_at_300_K_per_cm3": 3.9e+19, "valence_top_at": "Γ", "distance_to_the_next_valence_band_eV": 0.0}, "structure": {"cell": {"a": 7.173, "b": 12.423, "c": 7.919, "beta": 107.58}, "sites": [["K", "2a", 0, 0, 0], ["K", "4g", 0, 0.3331, 0], ["Ho", "4h", 0, 0.1666, 0.5], ["Er", "2d", 0, 0.5, 0.5], ["Se", "4i", 0.2366, 0, 0.7064], ["Se", "8j", 0.235, 0.3338, 0.7063]], "relaxed_in": "r²SCAN+rVV10", "starting_structure": "a calculated one from the Alexandria database"}, "ground_state": {"method": "r²SCAN+rVV10", "program": "our DFT code", "energy_above_hull_meV_per_atom": 0, "magnetic_order_without_4f_moments": "none"}, "notes_on_the_results": {"notes": ["Two bands meet at the valence top, to within 5 meV."]}, "run_times": {"this_property": ["Our DFT code, r²SCAN+rVV10 single point with band energies, 6 runs (12 atoms, 30 k-points): from 11 s (bands at 53 k-points) to 76 s (bands at 320 k-points) on 16 vCPUs (Intel Xeon), summing to 3.7 min.", "BoltzTraP2, band interpolation and Boltzmann transport (12 atoms, 6 bands, 778 irreducible k-points): 32 s on 4 vCPUs (AMD EPYC).", "Together these used 61 vCPU-minutes."]}}